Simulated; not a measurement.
{"formula": "CsNO3", "space_group": "P3_1", "property": "relaxed structure and ground state", "method": {"name": "vdW-DF2", "program": "VASP 6.6.1", "in_general": "The crystal is relaxed with density functional theory in VASP, a plane-wave PAW code, using vdW-DF2, a nonlocal van der Waals functional, with spin. DFT starts from a learned potential's guess (PET-MAD or PET-OMat) where that lies near the starting structure, and from the starting structure too where the guess goes far. A few collinear magnetic orders are tried wherever a moment survives, and the relaxation keeps the starting symmetry unless such an order lowers it. All this is at 0 K, for perfectly ordered crystals, without zero-point energy, spin–orbit coupling or a Hubbard U. VASP gives the energies, forces and stresses, and our own optimiser moves the atoms and the cell, with the stress corrected for the finite cutoff."}, "structure": {"cell": {"a": 11.067, "c": 7.835}, "sites": [["Cs", "3a", 0.0993, 0.2209, 0], ["Cs", "3a", 0.1101, 0.5551, 0.3499], ["Cs", "3a", 0.4454, 0.2295, 0.371], ["N", "3a", 0.0988, 0.8974, 0.1396], ["N", "3a", 0.1329, 0.5946, 0.8272], ["N", "3a", 0.4644, 0.2264, 0.9001], ["O", "3a", 0.0139, 0.2387, 0.4344], ["O", "3a", 0.07, 0.8163, 0.2673], ["O", "3a", 0.0728, 0.4643, 0.8002], ["O", "3a", 0.0995, 0.6446, 0.9545], ["O", "3a", 0.1101, 0.1089, 0.3807], ["O", "3a", 0.2296, 0.6795, 0.7249], ["O", "3a", 0.4183, 0.3082, 0.9381], ["O", "3a", 0.4203, 0.1477, 0.7694], ["O", "3a", 0.5577, 0.2236, -0.0042]], "relaxed_in": "vdW-DF2", "starting_structure": "a calculated one from the Materials Project", "before_relaxation": {"space_group": "P3_1", "cell": {"a": 10.846, "c": 7.681}, "sites": [["Cs", "3a", 0.099, 0.2217, 0], ["Cs", "3a", 0.1089, 0.5537, 0.3512], ["Cs", "3a", 0.4451, 0.2305, 0.3765], ["N", "3a", 0.0977, 0.8997, 0.1348], ["N", "3a", 0.136, 0.5983, 0.8257], ["N", "3a", 0.4677, 0.2278, 0.9083], ["O", "3a", 0.0091, 0.2324, 0.4275], ["O", "3a", 0.0718, 0.8179, 0.2624], ["O", "3a", 0.0745, 0.4668, 0.8003], ["O", "3a", 0.103, 0.6503, 0.9523], ["O", "3a", 0.1097, 0.1049, 0.3781], ["O", "3a", 0.2337, 0.6821, 0.7225], ["O", "3a", 0.4222, 0.3107, 0.9466], ["O", "3a", 0.4229, 0.1486, 0.7768], ["O", "3a", 0.561, 0.224, 0.0044]]}}, "values": {"volume_Å3_per_atom": 18.47, "density_g_per_cm3": 3.5, "formation_energy_eV_per_atom": -1.048, "band_gap_eV": 3.23, "least_direct_gap_eV": 3.24, "magnetic_order": "none"}, "notes_on_the_results": {"notes": ["Relaxed CsNO₃: space group P3_1, 45 atoms in the primitive cell, 18.47 Å³ per atom, 3.50 g/cm³", "Neighbours: Cs1 and Cs3 have 12 O at 3.16 to 3.66 Å [more O from 4.23 Å]. Cs2 has 11 O at 3.18 to 3.63 Å [1 more O at 3.83 Å]. N1, N2 and N3 have 3 O at 1.27 to 1.29 Å. O1, O2, O4, O5, O6, O7, O8 and O9 have 1 N at 1.27 to 1.29 Å and 4 Cs at 3.16 to 3.66 Å. O3 has 1 N at 1.27 Å and 3 Cs (1 at 3.18, 1 at 3.25 and 1 at 3.63 Å). The shortest Cs–N distance is 3.67 Å.", "Formation energy: −1.048 eV per atom, from bcc Cs (space group Im-3m), N₂ molecules and O₂ molecules.", "Magnetism: no moments survive from a start with parallel spins.", "Band gap (vdW-DF2): 3.23 eV, indirect, from Γ to L. The least direct gap is 3.24 eV, at L."]}, "run_times": {"this_calculation": ["The learned potential PET-MAD, first guess at the structure, which DFT may not use (45 atoms): 22 s on 4 vCPUs (Intel Xeon).", "VASP, vdW-DF2 single point, 2 runs (45 atoms): 3.0 min (9 k-points, spin-polarised, light settings) and 5.2 min (36 k-points) on 32 vCPUs (Intel Xeon).", "The learned potential PET-OMat, finite-difference Hessian to precondition DFT's relaxation (45 atoms): 16 s on 4 vCPUs (AMD EPYC).", "VASP, vdW-DF2 relaxation (45 atoms, 9 k-points, 7 steps): 12 min on 32 vCPUs (Intel Xeon).", "VASP, vdW-DF2 single point with band energies (45 atoms, 12 k-points, bands at 29 k-points): 8.6 min on 32 vCPUs (Intel Xeon).", "Together these used 15 vCPU-hours."]}}